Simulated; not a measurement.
{"formula": "LiMnRuO6", "space_group": "C2", "property": "Mössbauer parameters", "of": {"nucleus": "99Ru"}, "method": {"name": "r²SCAN", "program": "dft", "known_error": "In our tests its isomer shifts missed 11 measured ones by 0.06 mm/s on average, of a range of 1.9."}, "notes": ["The parameters are for atoms at rest. Velocities are for the γ ray of 89.4 keV. The coupling is eQVzz, for the excited level's tabulated quadrupole moment Q of +231 mb (Stone, IAEA, INDC(NDS)-0833, 2021).", "The hyperfine field rests on the calculated magnetic order, leaves out its orbital and dipolar parts, which can be as large, and isn't given as a value. In our tests on two oxides, with parallel spins, it was 0.9 and 2.9 times the measured one.", "The isomer shift is against Ru metal, from the density at the nucleus by a straight line that is fitted to the measured shifts of 11 sites. Four of those are complex ions, which we calculated in salts of our own choice. We haven't compared this nucleus's calculated couplings with measured ones.", "The gradients are those of the magnetic state, whose order, uneven filling of the orbitals or slight distortion can give a site a gradient or an asymmetry that the structure's symmetry forbids.", "The gradient at Ru depends on how its open d shell is filled, which spin–orbit coupling, left out here, can change. In our tests on four salts of Fe with nearly degenerate d orbitals, the splittings were mostly 1.6 to 3 times too large.", "Where the asymmetry is near 1, the signs and Vzz's axis say little.", "The remaining notes are on the crystal's structure and ground state.", "r²SCAN can choose the wrong magnetic order, or give one to a crystal that really has none."], "caution": "The crystal's structure or ground state is in some doubt; see the notes after the results.", "values": {"sites": {"Ru": {"isomer_shift_mm_per_s": 0.45, "quadrupole_coupling_mm_per_s": 0.62, "Vzz_1e21_V_per_m2": 8.05, "asymmetry": 0.92, "Vzz_axis": "along b", "contact_hyperfine_field_T": null}}}, "structure": {"cell": {"a": 4.903, "b": 8.833, "c": 4.967, "beta": 104.84}, "sites": [["Li", "2a", 0, 0, 0], ["Mn", "2b", 0, 0.4547, 0.5], ["Ru", "2b", 0, 0.7817, 0.5], ["O", "4c", 0.1896, 0.6172, 0.706], ["O", "4c", 0.239, 0.8255, 0.2735], ["O", "4c", 0.2503, 0.4251, 0.2801]], "relaxed_in": "r²SCAN", "starting_structure": "a calculated one from the Open Quantum Materials Database"}, "ground_state": {"method": "r²SCAN", "program": "dft", "energy_above_hull_meV_per_atom": 170, "magnetic_order": "antiferromagnetic"}, "notes_on_the_results": {"notes": ["At Ru the calculation gives a contact hyperfine field of size 17.9 T.", "By Löwdin's projections, Ru's d orbitals hold 5.88 electrons, and dxy + dx²−y² − (dxz + dyz)/2 − dz² is +0.18, with z along the axis of Vzz. These counts move charge from anions to cations, so they compare only between sites with like neighbours, and to about 0.03 electron. A positive imbalance makes Vzz more positive, but uneven p orbitals, which aren't counted, often outweigh it.", "The remaining notes are on the crystal's structure and ground state.", "Started from a learned potential's guess instead, DFT relaxes the crystal into another form, with space group P312 and 10.49 Å³ per atom, which is 9 meV per atom lower, and which the energy above the hull doesn't count.", "In its magnetic order, a distortion strains the crystal by up to 0.4% and shifts atoms by up to 0.03 Å, which is averaged out in the structure that is given.", "Without a U, the gap in r²SCAN of a compound with moments on an open d shell can be several times too narrow.", "The ground state leaves out spin–orbit coupling, which is strong on Ru, and can change or remove the moments, and with them the order and any gap."]}, "run_times": {"this_property": ["r²SCAN single point with electric field gradients (18 atoms, 180 k-points, spin-polarised): 83 s on 16 vCPUs (Intel Xeon).", "r²SCAN single point (18 atoms, 180 k-points, spin-polarised): 91 s on 16 vCPUs (Intel Xeon).", "Together these used 46 vCPU-minutes."]}}